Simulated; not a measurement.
{"formula": "CeSn3", "space_group": "Pm-3m", "property": "relaxed structure and ground state", "method": {"name": "B3LYP", "program": "dft", "in_general": "The crystal is relaxed with density functional theory in a plane-wave PAW code, using B3LYP, a hybrid functional that was fitted to molecules, with a fifth of exact exchange, with spin. DFT starts from a learned potential's guess (PET-MAD or PET-OMat) where that lies near the starting structure, and from the starting structure too where the guess goes far. A few collinear magnetic orders are tried wherever a moment survives, and the relaxation keeps the starting symmetry unless such an order lowers it. All this is at 0 K, for perfectly ordered crystals, without zero-point energy, spin–orbit coupling, a Hubbard U or long-range dispersion forces. Here r²SCAN relaxes each crystal first and searches its magnetic orders. B3LYP then relaxes it again on a coarser k-mesh, and its energy is corrected to the usual mesh by the change that r²SCAN shows between the two. In HSE06, where we tested it, that leaves an error of about 2 meV per atom in an insulator, and up to 20 in a metal. Where both functionals give a crystal no moments and a gap of over 0.15 eV, and r²SCAN shows that the coarser mesh displaces its structure, that is corrected in the same way.", "caveats": ["Elemental Ce has several states of the f electrons in B3LYP, and we haven't checked that the lowest is found. So a formation energy is less sure than usual."]}, "notes": ["Ce's 4f electrons are in the valence. Functionals often place such levels poorly, and we haven't tested B3LYP on them.", "B3LYP began from r²SCAN's result, and ran on a coarser k-mesh. Its energy is corrected to the usual mesh by the change that r²SCAN shows between the two, which in a metal leaves it uncertain by 5 to 20 meV per atom.", "Elemental Ce has several states of the f electrons in B3LYP, and we haven't checked that the lowest is found. So a formation energy is less sure than usual."], "structure": {"cell": {"a": 4.852}, "sites": [["Ce", "1a", 0, 0, 0], ["Sn", "3c", 0, 0.5, 0.5]], "relaxed_in": "B3LYP", "starting_structure": "a measured one from the Crystallography Open Database", "before_relaxation": {"space_group": "Pm-3m", "cell": {"a": 4.711}, "sites": [["Ce", "1a", 0, 0, 0], ["Sn", "3c", 0, 0.5, 0.5]]}}, "values": {"volume_Å3_per_atom": 28.55, "density_g_per_cm3": 7.21, "formation_energy_eV_per_atom": -0.388, "band_gap_eV": 0.0, "magnetic_order": "ferromagnetic", "net_spin_moment_μB_per_formula_unit": 1.08, "largest_atomic_spin_moment_μB": 1.02}, "measured": ["Measured at an unlisted temperature: a = 4.711 Å (Wyckoff, The Structure of Crystals, supplement to the second edition, 1935; COD 5910151). Cells that old were often given in kX units, and so may be 0.2% too short. The relaxed volume is 9.2% larger."], "notes_on_the_results": {"notes": ["Relaxed CeSn₃: space group Pm-3m, 4 atoms in the primitive cell, 28.55 Å³ per atom, 7.21 g/cm³", "Neighbours: Ce has 12 Sn at 3.43 Å [cuboctahedron]. Sn has 4 Ce at 3.43 Å and 8 Sn at 3.43 Å [cuboctahedron].", "Formation energy: −0.388 eV per atom, from double hcp Ce (space group P6_3/mmc, ferromagnetic in the lowest state that our search found in B3LYP; B3LYP puts this form 18 meV per atom lower than fcc Ce) and grey Sn (space group Fd-3m).", "Magnetism: undecided, since B3LYP can't rank its best parallel and opposed orders. The results here are for the one that is ferromagnetic, with a net moment of 1.08 μB per formula unit (μ₀M = 0.111 T). The moments within atomic spheres, whose radii are about 0.4 of each atom's shortest bond and so grow with it, are Ce 1.02 μB. r²SCAN searched the magnetic orders from five collinear starts, and its best with opposed spins was then relaxed in B3LYP too. In B3LYP that lies 3.7 meV per Ce above parallel spins, give or take 80 on these k-meshes, which is too little to rank them. In r²SCAN itself, the best order with opposed spins lies 0.8 meV per Ce above parallel spins.", "This order strains the crystal by up to 0.8%, which is averaged out in the structure above.", "r²SCAN had relaxed the crystal to 26.57 Å³ per atom.", "Band gap (B3LYP): none, so it is a metal."]}, "run_times": {"this_calculation": ["r²SCAN single point, 13 runs: from 6 s (4 atoms, 500 k-points, light settings) to 6.4 min (8 atoms, 350 k-points, spin-polarised) on 4 vCPUs, summing to 20 min.", "r²SCAN single point, 2 runs (8 atoms, 1,024 k-points, spin-polarised): 40 s to 1.7 min each on 16 vCPUs (AMD EPYC).", "r²SCAN relaxation (4 atoms, 500 k-points, spin-polarised, 5 steps): 51 s on 4 vCPUs (AMD EPYC).", "r²SCAN relaxation, 3 runs (spin-polarised): from 37 s (4 atoms, 2,048 k-points, 4 steps) to 93 s (8 atoms, 1,024 k-points, 5 steps) on 16 vCPUs (AMD EPYC), summing to 2.8 min.", "B3LYP single point, 4 runs (8 atoms, 128 k-points, spin-polarised): 3.8 to 13 min each on 16 vCPUs, summing to 41 min.", "PBEsol+U single point, 4 runs (8 atoms, 3×3×3 k-mesh, spin-polarised): 22 to 27 s each on 4 vCPUs (Intel Xeon), summing to 98 s.", "PBEsol+U search for the lowest filling of the orbitals, 2 runs (8 atoms, 3×3×3 k-mesh, spin-polarised, light settings): 30 to 49 s each on 4 vCPUs (Intel Xeon).", "B3LYP relaxation, 2 runs (8 atoms, 128 k-points, spin-polarised, 5 steps): 14 to 21 min each on 16 vCPUs.", "Together these used 23 vCPU-hours."]}}